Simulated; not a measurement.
{"formula": "NaLiCu2Cl4", "space_group": "I-42m", "property": "Bader charges", "method": {"name": "r²SCAN, with Bader's analysis of the density", "program": "our DFT code", "known_error": "In our tests on over 100 crystals, our DFT code's and VASP's mean charges of an element differed by 0.01 e in the median, and by about 0.3 e at most, in perchlorates, where our DFT code's match a calculation with all the electrons."}, "notes": ["A Bader charge is not an oxidation state: in a salt it's usually smaller, and in an alloy it also counts how the atoms share the space.", "Our own script averages the atoms' charges, and gives any maximum of the density on a bond between two like atoms of a non-metal or metalloid to those atoms.", "The remaining notes are on the crystal's structure and ground state.", "r²SCAN binds monovalent Cu in halides too weakly against divalent Cu and the metal, by 0.3 to 0.5 eV for each Cu atom in our tests against measurement. So it makes the real CuCl, CuBr and CuI unstable, and halides with less Cu too stable.", "r²SCAN puts Cu's and Ag's filled d levels too high, so such a compound's gap is typically 1 to 2 eV too narrow, and can close."], "values": {"mean_charges_e": {"Na": 0.88, "Li": 0.9, "Cu": 0.64, "Cl": -0.76}, "mean_basin_volumes_Å3": {"Na": 9.9, "Li": 3.6, "Cu": 15.8, "Cl": 31.7}}, "structure": {"cell": {"a": 5.65, "c": 10.771}, "sites": [["Na", "2a", 0, 0, 0], ["Li", "2b", 0, 0, 0.5], ["Cu", "4d", 0, 0.5, 0.25], ["Cl", "8i", 0.2281, 0.2281, 0.3621]], "relaxed_in": "r²SCAN", "starting_structure": "a calculated one from the Alexandria database"}, "ground_state": {"method": "r²SCAN", "program": "our DFT code", "energy_above_hull_meV_per_atom": 65, "magnetic_order": "none"}, "run_times": {"this_property": ["Our DFT code, r²SCAN single point with Bader charges (8 atoms, 245 k-points): 14 s on 4 vCPUs (Intel Xeon)."]}}